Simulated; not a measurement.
{"formula": "Ni15RhAl4", "space_group": "P4/mmm", "property": "plasma frequency and Fermi velocity", "method": {"name": "r²SCAN", "program": "The DFT code and BoltzTraP2 26.3.1", "known_error": "In our tests on 28 metals, its plasma frequencies missed the measured ones by 13% in the median and were mostly too high, most of all in the magnets Fe and FeSn, at 1.7 and 2.6 times the measured."}, "notes": ["BoltzTraP2 interpolated the bands from 1520 irreducible k-points. The sums over the Fermi surface are at 300 K, without spin–orbit coupling. The plasma frequency is Drude's, unscreened. All electrons are taken to have one mean free path λ, which isn't calculated. Correlations that make electrons heavier are left out.", "These are the figures of the magnetic order that is given, and can change much with that order.", "The remaining notes are on the crystal's structure and ground state.", "r²SCAN can give a metal moments that are too large, or that the real one lacks, and can choose the wrong order."], "caution": "The crystal's structure or ground state is in some doubt; see the notes after the results.", "values": {"plasma_frequency_eV": 3.4, "rms_fermi_velocity_1e5_m_per_s": 2.64, "resistivity_times_mean_free_path_1e-16_ohm_m2": 13.3, "lowest_plasma_frequency_eV": 2.68, "highest_plasma_frequency_eV": 3.71, "resistivity_times_mean_free_path_along_best_axis_1e-16_ohm_m2": 11.3, "resistivity_times_mean_free_path_along_worst_axis_1e-16_ohm_m2": 20.2, "spin_polarisation_of_current_percent": 17}, "structure": {"cell": {"a": 3.542, "c": 17.67}, "sites": [["Ni", "1a", 0, 0, 0], ["Ni", "2e", 0, 0.5, 0.5], ["Ni", "2g", 0, 0, 0.2018], ["Ni", "2g", 0, 0, 0.4005], ["Ni", "4i", 0, 0.5, 0.1022], ["Ni", "4i", 0, 0.5, 0.3015], ["Rh", "1c", 0.5, 0.5, 0], ["Al", "2h", 0.5, 0.5, 0.2035], ["Al", "2h", 0.5, 0.5, 0.4012]], "relaxed_in": "r²SCAN", "starting_structure": "a calculated one from the Alexandria database"}, "ground_state": {"method": "r²SCAN", "program": "dft", "energy_above_hull_meV_per_atom": 42, "magnetic_order": "ferromagnetic"}, "notes_on_the_results": {"notes": ["The plasma frequency is 3.71 eV in the ab plane and 2.68 along c, with a root mean square of 3.40.", "The resistivity times λ is 11.3 × 10⁻¹⁶ Ω m² in the ab plane and 20.2 along c, with a harmonic mean of 13.3.", "The mean plasma frequency is 2.60 eV for the majority spin and 2.19 eV for the minority spin, which add in squares. In these sums the two spins have 0.20 and 0.51 states per eV and atom, with root-mean-square velocities of 3.81 and 2.01 × 10⁵ m/s. With one relaxation time, the current's spin polarisation is 17%, in favour of the majority spin.", "The remaining notes are on the crystal's structure and ground state.", "The ground state leaves out spin–orbit coupling, which is strong on Rh, and can change or remove the moments, and with them the order and any gap."]}, "run_times": {"this_property": ["r²SCAN single point with band energies, 22 runs (20 atoms, 968 k-points, spin-polarised): from 32 s (bands at 45 k-points) to 2.8 min (bands at 217 k-points) on 16 vCPUs, summing to 33 min.", "BoltzTraP2, band interpolation and Boltzmann transport, 5 runs (20 atoms): from 6 s (34 bands, 45 irreducible k-points) to 25 s (35 bands, 1,520 irreducible k-points) on 4 vCPUs (Intel Xeon), summing to 58 s.", "Together these used 8.9 vCPU-hours."]}}